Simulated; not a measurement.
{"formula": "Na2SrMg(PO4)2", "space_group": "C2/c", "property": "infrared spectrum", "method": {"name": "r²SCAN, from the harmonic vibrations at Γ and the Born charges", "program": "dft", "known_error": "In our tests of r²SCAN on 200 measured infrared and Raman lines of 41 crystals, half of the frequencies were within 1.6% and nine in ten within 7%, soft ones worst, but no intensity was compared with a measurement."}, "notes": ["By symmetry, the optical modes are 19Ag + 20Bg, seen in Raman spectra alone; and 21Au + 21Bu, seen in infrared spectra alone.", "Only a few kinds of bond are examined in naming a mode's motion, so it may also stretch others.", "The lines are at their harmonic, transverse frequencies. Stability away from Γ wasn't calculated. Intensities are areas, averaged over directions and for a mole of the formula as it's written. A relative one has the largest as 100, and is null where symmetry forbids the line. Brackets give the direction of the field that is absorbed. Only the main shares of the kinetic energy are given.", "The remaining notes are on the crystal's structure and ground state.", "The gap in r²SCAN is typically 20 to 30% too narrow, by our tests."], "caution": "Some of these results are doubtful; see the notes after them.", "values": {"infrared_active_lines": 42, "strongest_line_cm-1": 1030, "its_intensity_km_per_mol": 1426, "total_intensity_km_per_mol": 7763, "highest_polar_longitudinal_frequency_cm-1": 1176, "lines": [{"frequency_cm-1": 51, "symmetry": "Bg", "relative_intensity": null, "raman_active": true, "kinetic_energy": "Sr 61%, O 29%"}, {"frequency_cm-1": 69, "symmetry": "Ag", "relative_intensity": null, "raman_active": true, "kinetic_energy": "Sr 48%, O 32%"}, {"frequency_cm-1": 94, "symmetry": "Bu (⊥ b)", "relative_intensity": 7, "raman_active": false, "kinetic_energy": "Sr 62%, O 27%"}, {"frequency_cm-1": 97, "symmetry": "Au (∥ b)", "relative_intensity": 0, "raman_active": false, "kinetic_energy": "O 44%, Na 23%, P 20%", "motion": "shifts PO₄ groups"}, {"frequency_cm-1": 103, "symmetry": "Bu (⊥ b)", "relative_intensity": 0, "raman_active": false, "kinetic_energy": "O 40%, Na 26%, P 18%"}, {"frequency_cm-1": 104, "symmetry": "Ag", "relative_intensity": null, "raman_active": true, "kinetic_energy": "O 91%", "motion": "turns PO₄ groups"}, {"frequency_cm-1": 107, "symmetry": "Bg", "relative_intensity": null, "raman_active": true, "kinetic_energy": "O 96%", "motion": "turns PO₄ groups"}, {"frequency_cm-1": 115, "symmetry": "Ag", "relative_intensity": null, "raman_active": true, "kinetic_energy": "O 71%", "motion": "turns PO₄ groups"}, {"frequency_cm-1": 122, "symmetry": "Bg", "relative_intensity": null, "raman_active": true, "kinetic_energy": "O 68%, Na 16%"}, {"frequency_cm-1": 128, "symmetry": "Ag", "relative_intensity": null, "raman_active": true, "kinetic_energy": "O 73%"}, {"frequency_cm-1": 130, "symmetry": "Bg", "relative_intensity": null, "raman_active": true, "kinetic_energy": "O 68%, Sr 21%", "motion": "turns PO₄ groups"}, {"frequency_cm-1": 131, "symmetry": "Au (∥ b)", "relative_intensity": 5, "raman_active": false, "kinetic_energy": "Sr 67%, O 16%"}, {"frequency_cm-1": 143, "symmetry": "Bg", "relative_intensity": null, "raman_active": true, "kinetic_energy": "O 39%, Na 25%, Sr 23%"}, {"frequency_cm-1": 145, "symmetry": "Au (∥ b)", "relative_intensity": 1, "raman_active": false, "kinetic_energy": "O 89%", "motion": "turns PO₄ groups"}, {"frequency_cm-1": 149, "symmetry": "Bu (⊥ b)", "relative_intensity": 1, "raman_active": false, "kinetic_energy": "O 87%", "motion": "turns PO₄ groups"}, {"frequency_cm-1": 151, "symmetry": "Bg", "relative_intensity": null, "raman_active": true, "kinetic_energy": "Sr 60%, O 22%"}, {"frequency_cm-1": 155, "symmetry": "Bu (⊥ b)", "relative_intensity": 11, "raman_active": false, "kinetic_energy": "O 59%, Na 32%"}, {"frequency_cm-1": 155, "symmetry": "Au (∥ b)", "relative_intensity": 0, "raman_active": false, "kinetic_energy": "O 59%, Na 19%"}, {"frequency_cm-1": 159, "symmetry": "Ag", "relative_intensity": null, "raman_active": true, "kinetic_energy": "Na 33%, Sr 32%, O 26%"}, {"frequency_cm-1": 161, "symmetry": "Au (∥ b)", "relative_intensity": 0, "raman_active": false, "kinetic_energy": "Na 56%, O 31%"}, {"frequency_cm-1": 161, "symmetry": "Bu (⊥ b)", "relative_intensity": 7, "raman_active": false, "kinetic_energy": "Na 46%, Sr 32%, O 17%"}, {"frequency_cm-1": 166, "symmetry": "Ag", "relative_intensity": null, "raman_active": true, "kinetic_energy": "Na 73%, O 23%"}, {"frequency_cm-1": 170, "symmetry": "Bg", "relative_intensity": null, "raman_active": true, "kinetic_energy": "Na 75%, O 20%"}, {"frequency_cm-1": 171, "symmetry": "Bu (⊥ b)", "relative_intensity": 5, "raman_active": false, "kinetic_energy": "O 46%, Na 35%, Sr 16%"}, {"frequency_cm-1": 179, "symmetry": "Au (∥ b)", "relative_intensity": 15, "raman_active": false, "kinetic_energy": "Na 71%, O 26%"}, {"frequency_cm-1": 180, "symmetry": "Bg", "relative_intensity": null, "raman_active": true, "kinetic_energy": "Na 60%, O 26%"}, {"frequency_cm-1": 186, "symmetry": "Ag", "relative_intensity": null, "raman_active": true, "kinetic_energy": "Na 59%, O 32%"}, {"frequency_cm-1": 192, "symmetry": "Bu (⊥ b)", "relative_intensity": 5, "raman_active": false, "kinetic_energy": "Na 41%, O 29%, Sr 19%"}, {"frequency_cm-1": 193, "symmetry": "Au (∥ b)", "relative_intensity": 0, "raman_active": false, "kinetic_energy": "O 83%", "motion": "turns PO₄ groups"}, {"frequency_cm-1": 207, "symmetry": "Ag", "relative_intensity": null, "raman_active": true, "kinetic_energy": "Na 45%, O 42%"}, {"frequency_cm-1": 211, "symmetry": "Au (∥ b)", "relative_intensity": 5, "raman_active": false, "kinetic_energy": "O 64%, Na 29%"}, {"frequency_cm-1": 213, "symmetry": "Bg", "relative_intensity": null, "raman_active": true, "kinetic_energy": "Na 71%, O 16%"}, {"frequency_cm-1": 214, "symmetry": "Ag", "relative_intensity": null, "raman_active": true, "kinetic_energy": "O 57%, Na 33%"}, {"frequency_cm-1": 223, "symmetry": "Bu (⊥ b)", "relative_intensity": 16, "raman_active": false, "kinetic_energy": "Na 72%, O 18%"}, {"frequency_cm-1": 226, "symmetry": "Au (∥ b)", "relative_intensity": 0, "raman_active": false, "kinetic_energy": "Na 68%, O 27%"}, {"frequency_cm-1": 235, "symmetry": "Bg", "relative_intensity": null, "raman_active": true, "kinetic_energy": "O 73%, P 16%"}, {"frequency_cm-1": 248, "symmetry": "Bu (⊥ b)", "relative_intensity": 0, "raman_active": false, "kinetic_energy": "O 86%", "motion": "turns PO₄ groups"}, {"frequency_cm-1": 269, "symmetry": "Ag", "relative_intensity": null, "raman_active": true, "kinetic_energy": "O 59%, P 29%", "motion": "shifts PO₄ groups"}, {"frequency_cm-1": 280, "symmetry": "Bg", "relative_intensity": null, "raman_active": true, "kinetic_energy": "O 46%, P 30%", "motion": "shifts PO₄ groups"}, {"frequency_cm-1": 317, "symmetry": "Au (∥ b)", "relative_intensity": 33, "raman_active": false, "kinetic_energy": "Mg 80%, O 16%", "motion": "stretches Mg–O"}, {"frequency_cm-1": 324, "symmetry": "Bu (⊥ b)", "relative_intensity": 2, "raman_active": false, "kinetic_energy": "Mg 78%, O 19%", "motion": "stretches Mg–O"}, {"frequency_cm-1": 326, "symmetry": "Bu (⊥ b)", "relative_intensity": 29, "raman_active": false, "kinetic_energy": "Mg 80%, O 17%", "motion": "stretches Mg–O"}, {"frequency_cm-1": 333, "symmetry": "Au (∥ b)", "relative_intensity": 0, "raman_active": false, "kinetic_energy": "Mg 78%, O 19%", "motion": "stretches Mg–O"}, {"frequency_cm-1": 386, "symmetry": "Bu (⊥ b)", "relative_intensity": 27, "raman_active": false, "kinetic_energy": "Mg 86%", "motion": "stretches Mg–O"}, {"frequency_cm-1": 405, "symmetry": "Au (∥ b)", "relative_intensity": 0, "raman_active": false, "kinetic_energy": "O 97%", "motion": "bends PO₄ groups"}, {"frequency_cm-1": 409, "symmetry": "Bu (⊥ b)", "relative_intensity": 0, "raman_active": false, "kinetic_energy": "O 97%", "motion": "bends PO₄ groups"}, {"frequency_cm-1": 422, "symmetry": "Au (∥ b)", "relative_intensity": 0, "raman_active": false, "kinetic_energy": "O 50%, Mg 42%", "motion": "stretches Mg–O"}, {"frequency_cm-1": 426, "symmetry": "Ag", "relative_intensity": null, "raman_active": true, "kinetic_energy": "O 100%", "motion": "bends PO₄ groups"}, {"frequency_cm-1": 427, "symmetry": "Bg", "relative_intensity": null, "raman_active": true, "kinetic_energy": "O 99%", "motion": "bends PO₄ groups"}, {"frequency_cm-1": 430, "symmetry": "Bu (⊥ b)", "relative_intensity": 0, "raman_active": false, "kinetic_energy": "O 97%", "motion": "bends PO₄ groups"}, {"frequency_cm-1": 433, "symmetry": "Au (∥ b)", "relative_intensity": 0, "raman_active": false, "kinetic_energy": "O 57%, Mg 36%"}, {"frequency_cm-1": 437, "symmetry": "Ag", "relative_intensity": null, "raman_active": true, "kinetic_energy": "O 99%", "motion": "bends PO₄ groups"}, {"frequency_cm-1": 440, "symmetry": "Bg", "relative_intensity": null, "raman_active": true, "kinetic_energy": "O 99%", "motion": "bends PO₄ groups"}, {"frequency_cm-1": 557, "symmetry": "Bu (⊥ b)", "relative_intensity": 18, "raman_active": false, "kinetic_energy": "O 71%, P 28%", "motion": "bends PO₄ groups"}, {"frequency_cm-1": 564, "symmetry": "Bg", "relative_intensity": null, "raman_active": true, "kinetic_energy": "O 69%, P 30%", "motion": "bends PO₄ groups"}, {"frequency_cm-1": 568, "symmetry": "Ag", "relative_intensity": null, "raman_active": true, "kinetic_energy": "O 71%, P 29%", "motion": "bends PO₄ groups"}, {"frequency_cm-1": 570, "symmetry": "Bu (⊥ b)", "relative_intensity": 9, "raman_active": false, "kinetic_energy": "O 64%, P 32%", "motion": "bends PO₄ groups"}, {"frequency_cm-1": 571, "symmetry": "Au (∥ b)", "relative_intensity": 5, "raman_active": false, "kinetic_energy": "O 66%, P 31%", "motion": "bends PO₄ groups"}, {"frequency_cm-1": 575, "symmetry": "Ag", "relative_intensity": null, "raman_active": true, "kinetic_energy": "O 71%, P 29%", "motion": "bends PO₄ groups"}, {"frequency_cm-1": 578, "symmetry": "Bg", "relative_intensity": null, "raman_active": true, "kinetic_energy": "O 73%, P 27%", "motion": "bends PO₄ groups"}, {"frequency_cm-1": 582, "symmetry": "Au (∥ b)", "relative_intensity": 6, "raman_active": false, "kinetic_energy": "O 65%, P 31%", "motion": "bends PO₄ groups"}, {"frequency_cm-1": 586, "symmetry": "Bu (⊥ b)", "relative_intensity": 3, "raman_active": false, "kinetic_energy": "O 67%, P 30%", "motion": "bends PO₄ groups"}, {"frequency_cm-1": 591, "symmetry": "Bg", "relative_intensity": null, "raman_active": true, "kinetic_energy": "O 83%, P 16%", "motion": "bends PO₄ groups"}, {"frequency_cm-1": 596, "symmetry": "Ag", "relative_intensity": null, "raman_active": true, "kinetic_energy": "O 82%, P 17%", "motion": "bends PO₄ groups"}, {"frequency_cm-1": 602, "symmetry": "Au (∥ b)", "relative_intensity": 0, "raman_active": false, "kinetic_energy": "O 82%", "motion": "bends PO₄ groups"}, {"frequency_cm-1": 982, "symmetry": "Bu (⊥ b)", "relative_intensity": 10, "raman_active": false, "kinetic_energy": "O 97%", "motion": "stretches P–O symmetrically"}, {"frequency_cm-1": 984, "symmetry": "Au (∥ b)", "relative_intensity": 2, "raman_active": false, "kinetic_energy": "O 97%", "motion": "stretches P–O symmetrically"}, {"frequency_cm-1": 985, "symmetry": "Ag", "relative_intensity": null, "raman_active": true, "kinetic_energy": "O 98%", "motion": "stretches P–O symmetrically"}, {"frequency_cm-1": 986, "symmetry": "Bg", "relative_intensity": null, "raman_active": true, "kinetic_energy": "O 97%", "motion": "stretches P–O symmetrically"}, {"frequency_cm-1": 1000, "symmetry": "Ag", "relative_intensity": null, "raman_active": true, "kinetic_energy": "O 59%, P 41%", "motion": "stretches P–O antisymmetrically"}, {"frequency_cm-1": 1001, "symmetry": "Bg", "relative_intensity": null, "raman_active": true, "kinetic_energy": "O 59%, P 41%", "motion": "stretches P–O antisymmetrically"}, {"frequency_cm-1": 1013, "symmetry": "Bg", "relative_intensity": null, "raman_active": true, "kinetic_energy": "O 61%, P 39%", "motion": "stretches P–O antisymmetrically"}, {"frequency_cm-1": 1014, "symmetry": "Ag", "relative_intensity": null, "raman_active": true, "kinetic_energy": "O 61%, P 39%", "motion": "stretches P–O antisymmetrically"}, {"frequency_cm-1": 1017, "symmetry": "Bu (⊥ b)", "relative_intensity": 21, "raman_active": false, "kinetic_energy": "O 60%, P 40%", "motion": "stretches P–O antisymmetrically"}, {"frequency_cm-1": 1020, "symmetry": "Au (∥ b)", "relative_intensity": 93, "raman_active": false, "kinetic_energy": "O 60%, P 40%", "motion": "stretches P–O antisymmetrically"}, {"frequency_cm-1": 1030, "symmetry": "Bu (⊥ b)", "relative_intensity": 100, "raman_active": false, "kinetic_energy": "O 60%, P 40%", "motion": "stretches P–O antisymmetrically"}, {"frequency_cm-1": 1032, "symmetry": "Au (∥ b)", "relative_intensity": 23, "raman_active": false, "kinetic_energy": "O 60%, P 40%", "motion": "stretches P–O antisymmetrically"}, {"frequency_cm-1": 1103, "symmetry": "Bu (⊥ b)", "relative_intensity": 81, "raman_active": false, "kinetic_energy": "O 59%, P 41%", "motion": "stretches P–O antisymmetrically"}, {"frequency_cm-1": 1133, "symmetry": "Ag", "relative_intensity": null, "raman_active": true, "kinetic_energy": "O 56%, P 44%", "motion": "stretches P–O antisymmetrically"}, {"frequency_cm-1": 1134, "symmetry": "Au (∥ b)", "relative_intensity": 2, "raman_active": false, "kinetic_energy": "O 55%, P 44%", "motion": "stretches P–O antisymmetrically"}, {"frequency_cm-1": 1175, "symmetry": "Bg", "relative_intensity": null, "raman_active": true, "kinetic_energy": "O 58%, P 42%", "motion": "stretches P–O antisymmetrically"}]}, "structure": {"cell": {"a": 9.068, "b": 5.297, "c": 13.475, "beta": 89.94}, "sites": [["Na", "8f", 0.1674, 0.4767, 0.4111], ["Sr", "4e", 0, 0.9408, 0.25], ["Mg", "4a", 0, 0, 0], ["P", "8f", 0.1672, 0.4798, 0.1328], ["O", "8f", 0.0711, 0.2464, 0.1093], ["O", "8f", 0.1012, 0.2878, 0.5788], ["O", "8f", 0.1726, 0.4674, 0.7437], ["O", "8f", 0.1764, 0.065, 0.909]], "relaxed_in": "r²SCAN", "starting_structure": "a calculated one from the Open Quantum Materials Database"}, "ground_state": {"method": "r²SCAN", "program": "dft", "energy_above_hull_meV_per_atom": 0, "magnetic_order": "none"}, "notes_on_the_results": {"notes": ["The second strongest line, at 1020 cm⁻¹, is 93% as strong as the strongest, so a small error could make them change places.", "The Born charges, as means over directions and each element's atoms, are 1.11 for Na, 2.48 for Sr, 2.33 for Mg, 3.24 for P and −1.69 for O. A line's dipole needn't follow from the mean Born charges, since their principal values run from −2.57 to −1.21 for O."]}, "run_times": {"this_property": ["r²SCAN DFPT Γ-point phonons, permittivity and Born charges with their ground state (28 atoms, 32 k-points, further k-points of its own for the field's response): 70 s on 16 vCPUs (AMD EPYC)."]}}